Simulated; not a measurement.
{"formula": "Ca4Al6CrO16", "space_group": "I-4", "property": "effective masses", "method": {"name": "r²SCAN without spin–orbit coupling or phonons, as the bare bands' conductivity masses, averaged over each edge's carriers at 300 K", "program": "The DFT code and BoltzTraP2 26.3.1"}, "notes": ["A carrier's mass is the harmonic mean over directions.", "The distance to the next band is the least at one k-point, among the states within 0.1 eV of the edge.", "A density-of-states mass gives the effective density of states at 300 K, and can lie under the conductivity mass where a band isn't parabolic.", "The remaining notes are on the crystal's structure and ground state.", "In a chromate or an alkali metal's vanadate, the gap in r²SCAN can be too wide, as four were by 15 to 23% in our tests."], "caution": "Some of these results are doubtful; see the notes after them.", "values": {"electron_mass_mₑ": 19, "electron_masses_by_direction_mₑ": {"in the ab plane": 19, "along c": 18}, "electron_density_of_states_mass_mₑ": 9.2, "effective_density_of_conduction_states_at_300_K_per_cm3": 7e+20, "conduction_bottom_at": "Γ", "distance_to_the_next_conduction_band_eV": 0.06, "hole_mass_mₑ": 11, "hole_masses_by_direction_mₑ": {"in the ab plane": 11, "along c": 11}, "hole_density_of_states_mass_mₑ": 11, "effective_density_of_valence_states_at_300_K_per_cm3": 8.9e+20, "valence_top_at": "Γ", "distance_to_the_next_valence_band_eV": 0.0}, "structure": {"cell": {"a": 9.233, "c": 9.385}, "sites": [["Ca", "8g", 0.2078, 0.2608, 0.0246], ["Al", "2a", 0, 0, 0], ["Al", "2b", 0, 0, 0.5], ["Al", "8g", 0.0142, 0.2482, 0.7449], ["Cr", "2c", 0, 0.5, 0.25], ["O", "8g", -0.0135, 0.6446, 0.1493], ["O", "8g", 0.0229, 0.8419, 0.9042], ["O", "8g", 0.0692, 0.1484, 0.5963], ["O", "8g", 0.1481, 0.6647, 0.7039]], "relaxed_in": "r²SCAN", "starting_structure": "a calculated one from the Materials Project"}, "ground_state": {"method": "r²SCAN", "program": "dft", "energy_above_hull_meV_per_atom": 22, "magnetic_order": "none"}, "notes_on_the_results": {"on_the_method": {"known_error": "We have no test on bands as narrow as its electrons' and holes', whose masses depend strongly on the functional, and whose real carriers often hop as small polarons."}}, "run_times": {"this_property": ["r²SCAN single point with band energies, 5 runs (27 atoms, 3×3×3 k-mesh): from 12 s (bands at 21 k-points) to 56 s (bands at 320 k-points) on 16 vCPUs (AMD EPYC), summing to 2.9 min.", "r²SCAN single point with band energies (27 atoms, 3×3×3 k-mesh, bands at 1 k-point): 17 s on 4 vCPUs (AMD EPYC).", "BoltzTraP2, band interpolation and Boltzmann transport (27 atoms, 11 bands, 179 irreducible k-points): 6 s on 4 vCPUs (Intel Xeon).", "Together these used 48 vCPU-minutes."]}}